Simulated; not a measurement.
{"formula": "VFe2Rh3", "space_group": "Cmmm", "property": "magnetic ground state among collinear orders", "method": {"name": "r²SCAN", "program": "dft", "known_error": "On metals of V to Ni other than oxides and halides in our tests, it told rightly whether a magnet has a net moment or is an antiferromagnet in 82 of 96, made strong magnets' net moments 14% too large on average, and gave moments to 13 of 22 that have no magnetic order. Its competing phases and elements may have used any of our builds. Put on one zero, their energies agreed within 0.13 meV per atom in nine of ten, but about one magnetic run in fifty ended in another state."}, "notes": ["The moments are spins alone, and a site's is that within a sphere whose radius is about 0.4 of its atom's shortest bond.", "A label such as Fe1 counts that element's sites, in the structure's order.", "Moments that are too large can reverse the polarisation's sign, as they do in iron.", "r²SCAN puts the magnetic metals Cr, Fe and Co too low in energy beside many of their compounds, so one that has been made can seem unstable, most of all where that element is among its competing phases.", "In our tests r²SCAN made most magnetic metals' net moments too large, a few by over half. A weak moment can be several times too large, and even a large one may not be real."], "caution": "Some of these results are doubtful; see the notes after them.", "values": {"magnetic_order": "ferrimagnetic", "kind_of_order_is_decided_in_this_method": true, "net_moment_μB_per_formula_unit": 6.62, "magnetisation_T": 0.96, "site_moments_μB": {"V": -1.19, "Fe1": 3.12, "Fe2": 3.37, "Fe3": 3.36, "Rh1": 0.63, "Rh2": 0.5}, "spin_polarisation_at_fermi_level_percent": -43, "list_of_orders": [{"order": "the ground state's order (spins opposed in all of the Fe1–V pairs at 2.72 Å, none of the Fe3–Fe3 pairs at 2.73 Å, none of the Fe2–Fe3 pairs at 2.83 Å and none of the Fe1–Fe2 pairs at 3.42 Å)", "energy_meV_per_magnetic_atom": 0}, {"order": "spins opposed in all of the Fe1–V pairs at 2.72 Å, all of the Fe3–Fe3 pairs at 2.73 Å, half of the Fe2–Fe3 pairs at 2.83 Å and none of the Fe1–Fe2 pairs at 3.42 Å", "energy_meV_per_magnetic_atom": 21}, {"order": "spins opposed in all of the Fe1–V pairs at 2.72 Å, none of the Fe3–Fe3 pairs at 2.73 Å, all of the Fe2–Fe3 pairs at 2.83 Å and none of the Fe1–Fe2 pairs at 3.42 Å", "energy_meV_per_magnetic_atom": 31}]}, "structure": {"cell": {"a": 3.965, "b": 11.842, "c": 6.848}, "sites": [["V", "4i", 0, 0.3429, 0], ["Fe", "2a", 0, 0, 0], ["Fe", "2d", 0, 0, 0.5], ["Fe", "4j", 0, 0.3293, 0.5], ["Rh", "4l", 0, 0.5, 0.262], ["Rh", "8n", 0, 0.168, 0.2441]], "relaxed_in": "r²SCAN", "starting_structure": "a calculated one from the Alexandria database"}, "ground_state": {"method": "r²SCAN", "program": "dft", "energy_above_hull_meV_per_atom": 50}, "notes_on_the_results": {"notes": ["By their coarse meshes of k-points, the list's energies can be several meV off.", "The polarisation is averaged over about 0.1 eV, and is negative since it favours the minority spin.", "Spins are opposed in all of the Fe1–V pairs at 2.72 Å and in none of the Fe3–Fe3 pairs at 2.73 Å.", "This is the lowest state found from 46 collinear starts. The list's distances and energies, per V or Fe atom, are from rougher runs with fewer k-points, on the structure relaxed from parallel spins. Some spins of a parallel start turned over by themselves, so there is no relaxed parallel state to compare with. The list leaves out further states, from +32 up."]}}